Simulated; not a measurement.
{"formula": "Mn3Ga", "space_group": "P6_3/mmc", "property": "vacancy", "of": {"defect": "Ga vacancy", "ends_as": "Mn on Ga's site, 4.8 Å from a vacancy of Mn", "charge": 0}, "method": {"name": "r²SCAN supercell, relaxed in a fixed cell", "program": "dft", "known_error": "In 25 pure metals the vacancy's energy was 0.3 eV from the measured one on average and up to 1.1 eV off; no alloy or metallic compound was checked, and of magnetic compounds only two oxides, whose O vacancies were 0.3 and 0.9 eV too high."}, "notes": ["It is in a ferrimagnetic supercell of 48 atoms that repeats every 9.3 Å.", "In the compound the chemical potential of Ga is at most its element's, and wherever it is lower, the vacancy costs less by as much.", "The remaining notes are on the crystal's structure and ground state.", "A real form can lie above another if it is made at high pressure or temperature. DFT can also misrank two forms, as r²SCAN puts rutile above anatase, and hcp Co above bcc.", "r²SCAN can give a metal moments that are too large, or that the real one lacks, and can choose the wrong order.", "r²SCAN's large moments on Mn made several metals' volumes over 5% too large in our tests."], "caution": "The crystal's structure or ground state is in some doubt; see the notes after the results.", "structure": {"cell": {"a": 5.526, "c": 4.393}, "sites": [["Mn", "6h", 0.8334, 0.6668, 0.25], ["Ga", "2c", "1/3", "2/3", 0.25]], "relaxed_in": "r²SCAN", "starting_structure": "a calculated one from the Materials Project"}, "values": {"formation_energy_with_its_atom_put_in_its_element_eV": 1.73, "the_same_with_no_atom_moved_eV": 2.54, "element_as": "α-Ga (space group Cmce)", "change_of_net_moment_muB": -7.4}, "ground_state": {"method": "r²SCAN", "program": "dft", "energy_above_hull_meV_per_atom": 19, "magnetic_order": "ferrimagnetic"}, "notes_on_the_results": {"notes": ["Relaxing moves the nearest atoms: 12 Mn by 0.01 Å inwards on average. One Mn atom moves into the empty site and leaves its own, so the defect is an antisite, 4.8 Å from a vacancy of Mn. The distances that shorten by 0.4 Å or more, to under 3.6 Å, are 1 Mn–Mn from 5.65 to 2.66 Å, 1 Mn–Mn from 5.22 to 2.66 Å, 1 Mn–Mn from 7.16 to 2.67 Å, 1 Mn–Mn from 3.98 to 2.70 Å, 1 Mn–Mn from 6.31 to 2.70 Å, 1 Mn–Mn from 4.63 to 2.74 Å and 4 more, which may include new bonds.", "A learned potential (PET-OMat) gave DFT its first guess. It also pushed the atoms around this vacancy to look for other minima, and the lowest that it reached in that way led DFT to the same energy as another starting structure. The potential also relaxed nearby atoms of other elements into the empty site. Only its lowest result was a further starting structure for DFT, with one Mn moved in from 4.8 Å away, though the nearest Mn lies at 2.7 Å. That led to the lowest form. A form with the site still empty could persist behind a barrier, which wasn't calculated. Such a search can miss a still lower form. Also relaxed: the same site from its first guess, 0.63 eV higher (its largest move is Mn's 0.21 Å).", "The remaining notes are on the crystal's structure and ground state.", "The crystal lies 19 meV per atom above another structure of this formula, one from the Materials Project in space group I4/mmm.", "A non-collinear magnetic order, of which none was calculated, is likely to be lower.", "In its magnetic order, a distortion strains the crystal by up to 2.4% and shifts atoms by up to 0.09 Å, which is averaged out in the structure that is given."]}, "run_times": {"this_property": ["The learned potential PET-OMat, relaxations of a supercell with a vacancy (47 atoms, 1 defect position): 43 s on 16 vCPUs (AMD EPYC).", "r²SCAN relaxation in a fixed cell, 5 runs (3×3×3 k-mesh, spin-polarised): from 3.2 min (47 atoms, 5 steps) to 7.5 min (48 atoms, 4 steps) on 16 vCPUs, summing to 25 min.", "r²SCAN single point, 4 runs (spin-polarised): from 8 s (8 atoms, 162 k-points) to 17 min (47 atoms, 3×3×3 k-mesh) on 4 vCPUs, summing to 29 min.", "r²SCAN single point, 3 runs (47 atoms, spin-polarised): from 49 s (3×3×3 k-mesh) to 9.8 min (192 k-points) on 16 vCPUs, summing to 12 min.", "r²SCAN single point (47 atoms, 192 k-points, spin-polarised): 9.8 min on 32 vCPUs (Intel Xeon).", "Together these used 17 vCPU-hours.", "Its runs, timed or not, include those on the perfect crystal, but not any shared ones behind its element's energy.", "Besides those, the learned potential PET-OMat, relaxations with an atom of another element moved into the empty site: 4 min on 16 vCPUs (AMD EPYC), for 64 vacancies at once."]}}